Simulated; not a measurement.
{"formula": "FeVSe4", "space_group": "P2_1/m", "property": "altermagnetism and spin splitting", "method": {"name": "r²SCAN+rVV10", "program": "dft", "known_error": "Its classing of a given order agreed with a second analysis for all 137 antiferromagnets in our tests, so it is as sure as the calculated order and structure."}, "notes": ["These values belong to the calculated collinear order, which may well not be the real one, and another order would have others.", "In the calculated order, spins are opposed in all of the Fe–V pairs at 3.23 Å and in none of the V–V pairs at 3.41 Å. The real crystal's pattern can be another.", "The remaining notes are on the crystal's structure and ground state.", "Without a U, r²SCAN+rVV10 can turn an insulating sulfide or selenide with moments into a metal, as r²SCAN did GaV₄S₈ in our tests, though most such metals had no gap in HSE06 either.", "r²SCAN+rVV10 can give a metal moments that are too large, or that the real one lacks, and can choose the wrong order."], "structure": {"cell": {"a": 5.921, "b": 6.816, "c": 6.08, "beta": 90.92}, "sites": [["Fe", "2e", 0.4635, 0.25, 0.0085], ["V", "2a", 0, 0, 0], ["Se", "2e", 0.1551, 0.25, 0.2633], ["Se", "2e", 0.8189, 0.25, 0.761], ["Se", "4f", 0.3405, 0.5037, 0.7626]], "relaxed_in": "r²SCAN+rVV10", "starting_structure": "a calculated one from the Alexandria database"}, "values": {"is_altermagnet": false, "largest_spin_moment_within_a_sphere_μB": 2.71}, "ground_state": {"method": "r²SCAN+rVV10", "program": "dft", "energy_above_hull_meV_per_atom": 49, "magnetic_order": "antiferromagnetic"}, "notes_on_the_results": {"notes": ["It isn't an altermagnet, since a translation takes one spin's atoms to the other's, which makes the two spins' bands the same at every k-point. None of the orders that were searched is one.", "The remaining notes are on the crystal's structure and ground state.", "The crystal's relaxation began in space group P2/m with 6 atoms in the primitive cell, and didn't keep that symmetry.", "Against the structure on which the magnetic orders were first compared, the lowest one's relaxation shifts atoms by up to 0.22 Å."]}}